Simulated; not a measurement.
{"formula": "C10H10N4NiS4", "space_group": "C2/c", "property": "refractive index and optical absorption", "method": {"name": "r²SCAN+rVV10 by independent particles, moved to HSE06's gap, without excitons, local fields, phonons or spin–orbit coupling", "program": "dft", "known_error": "In our tests on three crystals of molecules or rare-gas atoms the refractive index was 6 to 9% too high, partly because their relaxed cells are denser than the measured ones."}, "notes": ["The onsets rest on HSE06's gap, which is too narrow in such crystals, and leave out excitons, which lower a real edge and so take back much of that error, or reverse it. In our two tests, that gap lay 0.3 and 0.4 eV above the measured edge of absorption.", "Coordinates of k are in the reciprocal axes of the conventional cell."], "caution": "The crystal's structure or ground state is in some doubt; see the notes after the results.", "structure": {"cell": {"a": 15.17, "b": 13.495, "c": 7.185, "beta": 104.61}, "sites": [["Ni", "4e", 0, 0.1739, 0.25], ["C", "8f", 0.0468, 0.3935, 0.2809], ["C", "8f", 0.0491, 0.0478, 0.7587], ["C", "8f", 0.0505, 0.2263, 0.7939], ["C", "8f", 0.0981, 0.4817, 0.3063], ["C", "8f", 0.1917, 0.1341, 0.7934], ["N", "8f", 0.0935, 0.1326, 0.7656], ["N", "8f", 0.1418, 0.4467, 0.824], ["H", "8f", 0.0663, 0.2405, 0.949], ["H", "8f", 0.0819, 0.2848, 0.7281], ["H", "8f", 0.2123, 0.2096, 0.7731], ["H", "8f", 0.2108, 0.0856, 0.6884], ["H", "8f", 0.2261, 0.108, 0.9378], ["S", "8f", 0.1037, 0.0629, 0.2736], ["S", "8f", 0.1052, 0.2823, 0.3253]], "relaxed_in": "r²SCAN+rVV10", "starting_structure": "a measured one from the Crystallography Open Database"}, "values": {"refractive_index_at_long_wavelengths": 2.11, "electronic_permittivity": 4.65, "refractive_index_at_589_nm": 1.32, "refractive_index_at_589_nm_by_polarisation": {"along b": 0.0, "along c": 1.7, "perpendicular to the bc plane": 2.25}, "birefringence_at_long_wavelengths": 1.041, "birefringence_at_589_nm": 2.25, "abbe_number": null, "onset_of_direct_absorption_at_1_per_μm_eV": 1.77, "onset_above_band_gap_eV": 0.01, "onset_of_direct_absorption_at_10_per_μm_eV": 1.8, "direct_absorption_at_589_nm_per_μm": 0.005, "efficiency_of_an_ideal_solar_cell_0.5_μm_thick_by_direct_absorption_percent": 20.6}, "ground_state": {"method": "r²SCAN+rVV10", "program": "dft", "energy_above_hull_meV_per_atom": 249, "magnetic_order": "none"}, "notes_on_the_results": {"notes": ["Every transition is moved up by 0.62 eV, which makes the least direct gap 1.77 eV, as in HSE06. That is also its band gap, to within 0.02 eV.", "The transition across r²SCAN+rVV10's least direct gap, at the zone-boundary point k = (1, 0, 0), is weak: its Kane energy 2|p|²/m is 0.32 eV, as a mean over polarisations. That is summed over the 2 transitions within about 0.03 eV of the lowest. The first transition at that point whose mean Kane energy is 1 eV or more lies 2.49 eV higher. But absorption is strong just above that gap, so the transition across the least direct gap doesn't describe the edge.", "Some polarisation reaches 1 per μm at 1.77 eV, and each has done so by 2.16 eV. But they don't all reach it at once until 2.45 eV.", "Up to 9 eV, the mean ε₂, smoothed by 0.1 eV, has 8 peaks, of which the lowest in energy and the most prominent are 8.6 at 1.9 eV, 5.8 at 4.4 eV, 3.6 at 5.0 eV and 3.4 at 8.0 eV.", "Light of 589 nm lies above the direct gap, so the index there is the real part of a complex one, which we haven't tested and which can change fast with the wavelength. The mean index doesn't rise from 656 nm to 486, where it is 2.81 and 1.84, so it has no Abbe number.", "The mean indices, the absorption, its onsets and the efficiency are from n and k averaged over the three principal polarisations, whose permittivities are the eigenvalues of the complex tensor. The electronic permittivity is the mean of those eigenvalues in the static limit, and so needn't be the mean index squared. At 589 nm the three polarisations have indices of 0.00, 1.70 and 2.25, and coefficients 4πk/λ of 39, 0.01 and under 0.01 per μm. The onsets that are given for single polarisations are for linear ones, which needn't be these. Where the polarisations differ much, a real film or powder can be far from their mean, depending on its grains' size and orientation. For the first polarisation, ε₁ is negative, with next to no ε₂, so no transition absorbs that light and it is reflected. The index, which is the real part of a complex one, is then nearly zero. The coefficient only says how fast the light dies away inside the crystal, and counts as zero in the mean. Strong transitions at lower photon energies push at least one polarisation's ε₁ near or below zero there. Local fields and those transitions' lifetimes would move and weaken that resonance, so the values at this wavelength are only rough.", "Sunlight (AM1.5G) offers 20.7 mA/cm² above the band gap of 1.76 eV, of which a film 500 nm thick on a mirror, with no reflection at its front, absorbs 15.3. With only the radiative loss of a perfect absorber with that gap, a film's efficiency would be 20.6%.", "At photon energies where a polarisation has a negative ε₁ and an ε₂ under 0.05, it reflects light and hardly absorbs it, so its k counts as zero in the absorption, the onsets and the efficiency. That holds for a uniform film, and for these smeared lines, which have no far tails. Lines with tails could absorb much of that light, and so could a film of very fine grains, unless all three ε₁ are negative. Counting that k would raise the efficiency from 20.6 to 25.0%.", "The remaining notes are on the crystal's structure and ground state.", "Its volume ends 5% smaller than in the measured structure from which it began. The calculation leaves out thermal and zero-point expansion.", "In our tests on crystals of molecules, so narrow a gap in r²SCAN+rVV10 was typically 40 to 50% narrower than HSE06's."]}, "run_times": {"this_property": ["HSE06 single point with band energies (58 atoms, 18 k-points, bands at 6 k-points): 65 s on 32 vCPUs (Intel Xeon).", "r²SCAN+rVV10 single point with independent-particle optics (58 atoms, 30 k-points, 15-point k-mesh for the optics, 281 bands, k·p interpolation between the k-points): 66 s on 16 vCPUs (Intel Xeon).", "r²SCAN+rVV10 single point with independent-particle optics (58 atoms, 30 k-points, 1 k-point for the optics, 82 empty bands): 50 s on 16 vCPUs (Intel Xeon).", "Together these used 66 vCPU-minutes."]}}